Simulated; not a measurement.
{"formula": "Ti3PdPt2ZnIn2", "space_group": "Amm2", "property": "magnetic ground state among collinear orders", "method": {"name": "r²SCAN", "program": "dft", "known_error": "On metals with no moment on V to Ni or in an f shell in our tests, it told rightly whether a magnet has a net moment or is an antiferromagnet in 4 of 7, gave moments to 7 of 18 that have no magnetic order, and made weak magnets' moments several times too large. Its competing phases and elements may have used any of our builds. Put on one zero, their energies agreed within 0.13 meV per atom in nine of ten, but about one magnetic run in fifty ended in another state."}, "notes": ["The moments are spins alone, and a site's is that within a sphere whose radius is about 0.4 of its atom's shortest bond.", "A label such as Ti1 counts that element's sites, in the structure's order.", "The values with spin–orbit coupling rest on a further run, with no atom moved and the spins started along c. All the others leave it out.", "r²SCAN can give a metal moments that are too large, or that the real one lacks, and can choose the wrong order."], "caution": "Some of these results are doubtful; see the notes after them.", "structure": {"cell": {"a": 2.988, "b": 13.078, "c": 7.644}, "sites": [["Ti", "2a", 0, 0, 0], ["Ti", "4d", 0, 0.184, 0.405], ["Pd", "2a", 0, 0, 0.5771], ["Pt", "4e", 0.5, 0.166, 0.1052], ["Zn", "2b", 0.5, 0, 0.3048], ["In", "4e", 0.5, 0.1403, 0.7471]], "relaxed_in": "r²SCAN", "starting_structure": "a calculated one from the Open Quantum Materials Database"}, "values": {"magnetic_order": "antiferromagnetic", "kind_of_order_is_decided_in_this_method": true, "net_moment_μB_per_formula_unit": 0.0, "site_moments_μB": {"Ti1": [0.53, -0.53], "Ti2": [0.53, -0.53], "Pd": [0.04, -0.04]}, "with_spin_orbit": {"sizes_of_spin_moments_μB": {"Ti": 0.53}}, "without_it_on_the_same_k_points": {"sizes_of_spin_moments_μB": {"Ti": 0.53}}, "list_of_orders": [{"order": "the ground state's order (spins opposed in none of the Ti1–Ti2 pairs at 3.92 Å and all at 4.19 Å)", "energy_meV_per_magnetic_atom": -5.3}, {"order": "spins opposed in all of the Ti1–Ti2 pairs at 3.92 Å and half at 4.19 Å", "energy_meV_per_magnetic_atom": -3.7}, {"order": "spins opposed in all of the Ti1–Ti2 pairs at 3.92 Å and none at 4.19 Å", "energy_meV_per_magnetic_atom": -2.2}, {"order": "spins opposed in half of the Ti1–Ti2 pairs at 3.92 Å and half at 4.19 Å", "energy_meV_per_magnetic_atom": -1.4}, {"order": "spins opposed in all of the Ti1–Ti2 pairs at 3.92 Å and all at 4.19 Å", "energy_meV_per_magnetic_atom": 0}]}, "ground_state": {"method": "r²SCAN", "program": "dft", "energy_above_hull_meV_per_atom": 31}, "notes_on_the_results": {"notes": ["By their coarse meshes of k-points, the list's energies can be several meV off.", "Spins are parallel out to 3.92 Å, and opposed in all of the Ti2–Ti2 pairs at 4.19 Å and in all of the Ti1–Ti2 pairs at 4.20 Å. The spins form (010) layers 1.7 to 2.4 Å apart, three up and three down.", "This is the lowest state found from 12 collinear starts. The list's distances and energies, per Ti, are from rougher runs with fewer k-points, on the structure relaxed from parallel spins. With the two compared states relaxed and with the full k-points, this state lies 5.7 meV per Ti below the state that parallel spins led to. Some spins of a parallel start turned over by themselves, so there is no relaxed parallel state to compare with. The list leaves out further states, from −0.6 up."]}}